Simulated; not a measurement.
{"formula": "Na6TlF12", "space_group": "R-3", "property": "band gap", "method": {"name": "HSE06, without phonons or spin–orbit coupling, but for the values that name the coupling", "program": "dft", "known_error": "We have no test on such magnets, and in our tests on 44 magnetic insulators of 3d metals HSE06 missed the measured gap by 0.7 eV on average."}, "notes": ["That is with the moments along c, and is only an estimate, since a magnet's band edges may be other states in the two methods.", "Coordinates of k are in the reciprocal axes of the conventional cell.", "The remaining notes are on the crystal's structure and ground state.", "r²SCAN can choose the wrong magnetic order, or give one to a crystal that really has none."], "structure": {"cell": {"a": 10.139, "c": 9.113}, "sites": [["Na", "18f", 0.0582, 0.4733, 0.3205], ["Tl", "3a", 0, 0, 0], ["F", "18f", 0.0408, 0.2057, 0.8889], ["F", "18f", 0.0823, 0.2466, 0.3871]], "relaxed_in": "r²SCAN", "starting_structure": "a calculated one from the Alexandria database"}, "values": {"band_gap_eV": 2.77, "gap_type": "direct", "valence_top_at": "zone-boundary point k = (0, 1, 0.5)", "conduction_bottom_at": "zone-boundary point k = (0, 1, 0.5)", "least_direct_gap_eV": 2.77, "band_gap_with_spin_orbit_eV": 2.72, "sizes_of_the_largest_moments_within_atomic_spheres_μB": {"F": 0.49}}, "ground_state": {"method": "r²SCAN", "program": "dft", "energy_above_hull_meV_per_atom": 35, "band_gap_eV": 1.1, "band_gap_with_spin_orbit_eV": 1.04, "magnetic_order": "ferromagnetic"}, "notes_on_the_results": {"notes": ["Both edges belong to the minority spin.", "The gap with spin–orbit coupling is HSE06's, less the 0.05 eV that the coupling takes from the gap in r²SCAN on this structure."]}, "run_times": {"this_property": ["HSE06 single point with band energies (19 atoms, 28 k-points, bands at 3 k-points, spin-polarised): 39 s on 16 vCPUs (Intel Xeon)."]}}